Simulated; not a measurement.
{"formula": "CdF2", "space_group": "Fm-3m", "property": "the electronic and static permittivities, Born charges and optical vibrations at Γ", "method": {"name": "the dielectric response, starting from the crystal as relaxed in HSEsol", "program": "our DFT code", "run_in": "HSEsol", "as_run": ["Our DFT code calculated the response to a field and the vibrations at Γ by perturbation theory in HSEsol, for the relaxed crystal."], "by_quantity": ["birefringence: HSEsol, of the electrons alone, at long wavelengths; in size", "refractive index: HSEsol, of the electrons alone, at long wavelengths"], "in_general": "Perturbation theory gives the electronic permittivity and, except in most magnets, the Born charges. Where it can't take the ground state's functional, another stands in. Harmonic vibrations give the ions' part. Against measurements, r²SCAN's electronic permittivity was typically 5% off (HSE06's 2%), at worst 31% high or 66% low, and the top frequency 3%. Across 120 crystals, r²SCAN's static permittivity was typically 4% off below 20, and 21% above. Our DFT code gives the electrons' response and force constants. A repeat uses VASP. Our own scripts take slopes where runs give only forces or Berry phases, impose symmetry and sum rules, find the modes, and apply Gonze and Lee's formulas."}, "notes": ["Our DFT code calculated the response to a field and the vibrations at Γ by perturbation theory in HSEsol, for the relaxed crystal."], "structure": {"cell": {"a": 5.345}, "sites": [["Cd", "4a", 0, 0, 0], ["F", "8c", 0.25, 0.25, 0.25]], "relaxed_in": "HSEsol", "starting_structure": "a measured one from the Crystallography Open Database"}, "values": {"electronic_permittivity": 2.56, "static_permittivity": 8.1, "refractive_index": 1.599, "birefringence": 0, "lowest_optical_vibration_at_Γ_in_cm⁻¹": 222, "highest_vibration_at_Γ_without_the_longitudinal_shift_in_cm⁻¹": 314, "highest_vibration_at_Γ_with_the_longitudinal_shift_in_cm⁻¹": 395}, "notes_on_the_results": {"notes": ["Electronic permittivity ε∞, with the ions held: 2.56. Well below the gap and above the vibrations, the mean gives a refractive index of 1.599.", "Born charges in e, as means over directions: Cd +2.46, F −1.23.", "Static permittivity, with the ions free and the cell held: 8.13. The ions' part comes from the vibration at 222 cm⁻¹, whose kinetic energy is 75% F and 25% Cd.", "Optical vibrations at Γ, without the longitudinal shift, in cm⁻¹: 222* (×3), 314 (×3). Those marked * are infrared-active. The lowest one's kinetic energy is 75% F and 25% Cd, and the highest one's 100% F. With the field that a long polar wave brings, the highest frequency in any direction is 395 cm⁻¹, and that vibration's kinetic energy is 75% F and 25% Cd."]}, "run_times": {"this_calculation": ["Our DFT code, HSEsol DFPT Γ-point phonons with their ground state (3 atoms, 6×6×6 k-mesh): 43 s on 16 vCPUs (Intel Xeon).", "Our DFT code, HSEsol single point (3 atoms, 4×4×4 k-mesh): 3 s on 16 vCPUs (Intel Xeon).", "Our DFT code, HSEsol DFPT permittivity and Born charges with their ground state (3 atoms, 4×4×4 k-mesh, 4×4×4 k-mesh for the field's response in a reduced basis, 4×4×4 k-mesh for the exact exchange in that response): 53 s on 16 vCPUs (Intel Xeon).", "Together these used 26 vCPU-minutes."]}}